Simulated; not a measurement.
{"formula": "Cr2Pt9Au", "space_group": "P4/mmm", "property": "altermagnetism and spin splitting", "method": {"name": "r²SCAN", "program": "dft", "known_error": "Its classing of a given order agreed with a second analysis for all 137 antiferromagnets in our tests, so it is as sure as the calculated order and structure."}, "notes": ["In the calculated order, spins are opposed in all of the Cr–Cr pairs at 3.92 Å and in none at 5.55 Å. The real crystal's pattern can be another.", "The values leave out spin–orbit coupling.", "The remaining notes are on the crystal's structure and ground state.", "r²SCAN puts the magnetic metals Cr, Fe and Co too low in energy beside many of their compounds, so one that has been made can seem unstable, most of all where that element is among its competing phases.", "r²SCAN can give a metal moments that are too large, or that the real one lacks, and can choose the wrong order."], "structure": {"cell": {"a": 3.926, "c": 11.807}, "sites": [["Cr", "2g", 0, 0, 0.334], ["Pt", "1c", 0.5, 0.5, 0], ["Pt", "2e", 0, 0.5, 0.5], ["Pt", "2h", 0.5, 0.5, 0.3375], ["Pt", "4i", 0, 0.5, 0.1753], ["Au", "1a", 0, 0, 0]], "relaxed_in": "r²SCAN", "starting_structure": "a calculated one from the Alexandria database"}, "values": {"is_altermagnet": false, "largest_spin_moment_within_a_sphere_μB": 3.13}, "ground_state": {"method": "r²SCAN", "program": "dft", "energy_above_hull_meV_per_atom": 20, "magnetic_order": "antiferromagnetic"}, "notes_on_the_results": {"notes": ["It isn't an altermagnet, since a translation takes one spin's atoms to the other's, which makes the two spins' bands the same at every k-point. None of the orders that were searched is one."]}}